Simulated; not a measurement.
{"formula": "Hf2Co2Al", "space_group": "Immm", "property": "magnetocrystalline anisotropy and orbital moments", "method": {"name": "r²SCAN with spin–orbit coupling, in the projected form, by second variation, summed by tetrahedra", "program": "dft", "known_error": "On 20 ferromagnetic metals in our tests, given their measured structures and orders, it had the measured easy direction for 16 and the anisotropy constant within a factor of two for 10, but another order can reverse its sign. r²SCAN has no unique form for spins that can tilt. On 60 random magnets with small cells, in the DFT code but with smearing, older PAW data and coarser k-meshes, the spin–orbit part in its multicollinear form, which we trust less, differed from the projected form's by a median of 21%, and had the other sign for 6. In the projected form, second variation came within 10% of self-consistent runs for 56 of the 58 of those that had both."}, "notes": ["The anisotropy is for 0 K, and includes the dipolar energy. We haven't tested the orbital moments against measurements.", "The remaining notes are on the crystal's structure and ground state.", "r²SCAN puts the magnetic metals Cr, Fe and Co too low in energy beside many of their compounds, so one that has been made can seem unstable, most of all where that element is among its competing phases."], "caution": "Some of these results are doubtful; see the notes after them.", "structure": {"cell": {"a": 4, "b": 5.192, "c": 7.449}, "sites": [["Hf", "4i", 0, 0, 0.2971], ["Co", "4g", 0, 0.2697, 0], ["Al", "2b", 0, 0.5, 0.5]], "relaxed_in": "r²SCAN", "starting_structure": "a calculated one from the Alexandria database"}, "values": {"anisotropy_constant_MJ_per_m3": 0.023, "anisotropy_energy_meV_per_magnetic_atom": 0.0054, "hard_axis": "b", "direction_is_clear_of_the_k_point_error": false, "orbital_moments_μB": {"spins along c": {"Co": 0.025}, "spins along a": {"Co": 0.027}}}, "ground_state": {"method": "r²SCAN", "program": "dft", "energy_above_hull_meV_per_atom": 83, "magnetic_order": "antiferromagnetic", "kind_of_order_is_decided_in_this_method": false}, "notes_on_the_results": {"notes": ["In the calculated order, spins are opposed in all of the Co–Co pairs at 2.39 Å and in all at 2.80 Å. The real crystal's pattern can be another.", "Spin–orbit coupling is added to the collinear state by second variation. In r²SCAN the spin moments within atomic spheres are Co ±0.41 μB.", "The easiest direction comes out as c. Spins along a cost 0.0054 meV per magnetic atom more, and along b, the hardest, 0.2684. The barrier between the first two is K = 0.023 MJ/m³, to within about 0.080 from the k-points and how they are summed. K is too near its error, so which direction is easier isn't settled.", "In meV per magnetic atom, the energy along a less that along c is made of +0.0093 from spin–orbit coupling in second variation with smearing, −0.0034 from removing the smearing and −0.0005 from the dipolar fields between the atoms (without a sample's shape). Half the change in each element's spin–orbit energy is Hf −0.0196, Co +0.0192, Al +0.0004. That splits what two elements cause together equally between them, and would add up to the first part if second order were exact. Here the shares add up to +0.0000, which is far from it, so they are at best a rough guide to which element causes the anisotropy.", "Orbital moments are means over a site's atoms, projected on orthogonalised (Löwdin) atomic orbitals, in second variation, and positive where parallel to the atom's spin.", "The elements' parts nearly cancel, so second variation may be far off a self-consistent result.", "The dipolar part is summed over the spin density of the run without spin–orbit coupling. It leaves out each atom's field on itself, taking an atom to be all the points that lie nearest to it. With touching spheres as the atoms, it would be −0.0012 meV per magnetic atom, in place of −0.0005.", "In its projected form, r²SCAN sees the spin density only along the direction that is being tested, so a tilt of the spins away from that direction has no exchange field.", "The finest k-mesh has 16,200 points. The directions' energies are summed on it by tetrahedra, which have no smearing but converge more slowly with the k-mesh. The density, the spin and orbital moments and the elements' shares have a Gaussian smearing of 0.1 eV. The PAW data and the cutoff, of 561 eV, are the defaults of the DFT code.", "The remaining notes are on the crystal's structure and ground state.", "The magnetic order is undecided, since the lowest states are too close to rank with confidence. DFT often gives a metal weak moments that the real one lacks, so this one's may not be real."]}, "run_times": {"this_property": ["r²SCAN single point (5 atoms, 600 k-points, spin-polarised): 38 s on 4 vCPUs (Intel Xeon).", "NumPy and SciPy, dipolar sum over the spin density: 2 s on 4 vCPUs (Intel Xeon).", "r²SCAN single point with force-theorem magnetic anisotropy, continued from the converged state, 2 runs (5 atoms, 600 k-points, spin-polarised): 3.7 min (4,800-point k-mesh for the non-self-consistent bands) and 7.6 min (16,200-point k-mesh for the non-self-consistent bands) on 4 vCPUs (Intel Xeon).", "Together these used 48 vCPU-minutes."]}}